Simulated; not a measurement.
{"formula": "Sr2(VO)3(SeO3)5", "space_group": "Pnma", "property": "the gap and the moments in HISS, a hybrid with two range separations", "method": {"name": "a middle-range hybrid, starting from the crystal as relaxed in r²SCAN+U (U = 1 eV on V)", "program": "dft", "run_in": "HISS", "in_general": "HISS has exact exchange only at middle range (Lucero et al., 2012). Spin–orbit coupling and zero-point motion are left out. Allowing for those, in our tests it usually beat HSE06 in main-group semiconductors above 1.5 eV (tetrahedral ones mostly within 0.3), copper and silver halides, and wide-gap ionic crystals, though there it stays too narrow. Narrower gaps were too wide, and transition-metal oxides' by up to 3 eV. The DFT code gives the levels and the moments, and our own scripts find the band edges among them.", "caveats": ["The authors of HISS fitted its three parameters partly to the band gaps of a small set of solids, and this crystal may have been among them."]}, "notes": ["The DFT code calculated the crystal as relaxed in r²SCAN+U, with no atom moved and in its magnetic order, in HISS, which has exact exchange only at middle range, on PBE: at most 36%, where two electrons are 0.8 Å apart, and none where they meet or are far apart."], "structure": {"cell": {"a": 16.825, "b": 10.676, "c": 9.076}, "sites": [["Sr", "4c", 0.1906, 0.25, 0.1056], ["Sr", "4c", 0.2811, 0.25, 0.6421], ["V", "4c", 0.4781, 0.25, 0.5213], ["V", "8d", 0.1591, 0.5072, 0.4666], ["Se", "4c", 0.0615, 0.25, 0.5993], ["Se", "8d", 0.0476, 0.0193, 0.1816], ["Se", "8d", 0.1844, 0.5205, 0.8189], ["O", "4c", 0.0418, 0.25, 0.7785], ["O", "4c", 0.432, 0.25, 0.366], ["O", "8d", 0.0598, 0.1151, 0.0296], ["O", "8d", 0.086, 0.6028, 0.4551], ["O", "8d", 0.0913, 0.6151, 0.1174], ["O", "8d", 0.1231, 0.0855, 0.2795], ["O", "8d", 0.1311, 0.13, 0.5996], ["O", "8d", 0.2164, 0.5667, 0.646], ["O", "8d", 0.2395, 0.62, 0.9191], ["O", "8d", 0.248, 0.1052, 0.8581]], "relaxed_in": "r²SCAN+U (U = 1 eV on V)", "starting_structure": "a measured one from the Crystallography Open Database"}, "values": {"band_gap_by_HISS_in_eV": 5.22, "excess_of_the_least_direct_gap_over_the_band_gap_by_HISS_in_eV": 0}, "notes_on_the_results": {"notes": ["Band gap (HISS): 5.22 eV, direct, at Γ. The valence bands are as high at a point near k = (0, 0.5, 0.25), to within 0.01 eV. The conduction bands are as low at the zone-boundary point k = (0, 0.5, 0), to within 0.01 eV. r²SCAN+U's own gap is 2.42 eV, and direct. Here k is in the reciprocal axes of the conventional cell.", "Moments in HISS: V1 0.73 (0.72 before), V2 0.72 (0.71 before) μB, with a net moment of 0.00 μB per formula unit."]}, "run_times": {"this_calculation": ["HISS single point with band energies (112 atoms, 4 k-points, bands at 2 k-points, spin-polarised): 66 min on 32 vCPUs (Intel Xeon)."]}}